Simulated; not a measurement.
{"formula": "Ag3CmF7", "space_group": "Cm", "property": "band gap", "method": {"name": "HSE06, without phonons or spin–orbit coupling", "program": "dft", "known_error": "We have no test on such magnets, and in our tests on four magnetic dioxides of actinides HSE06 missed the measured gap by 0.3 eV on average."}, "notes": ["The least direct gap is taken within one spin.", "HSE06's band edges were sought on its k-mesh, at points where the ground state's bands lie at or near their edges, and where its own levels pointed to a narrower gap. So a place that symmetry doesn't fix is usually taken from those bands, and is only rough.", "HSE06 with spin–orbit coupling isn't set up here for magnets.", "Coordinates of k are in the reciprocal axes of the conventional cell.", "The remaining notes are on the crystal's structure and ground state.", "Nearly all the compounds of Cm from which the hull is built are copies of like elements' compounds, so a missing competing phase is likelier than usual.", "Without a U, r²SCAN can turn an insulating oxide or halide with moments into a metal.", "r²SCAN can choose the wrong magnetic order in a metal."], "structure": {"cell": {"a": 8.141, "b": 7.815, "c": 6.708, "beta": 125.36}, "sites": [["Ag", "2a", 0, 0, 0], ["Ag", "4b", 0.0126, 0.2373, 0.5053], ["Cm", "2a", 0.5208, 0, 0.9724], ["F", "2a", 0.1994, 0, 0.8536], ["F", "2a", 0.6113, 0, 0.6989], ["F", "2a", 0.8719, 0, 0.2497], ["F", "4b", 0.0847, 0.2801, 0.2355], ["F", "4b", 0.3959, 0.2458, 0.736]], "relaxed_in": "r²SCAN", "starting_structure": "a guess, made by putting other elements into another crystal's structure, with its cell estimated from like compounds, by learned potentials and a fit to DFT's volumes"}, "values": {"band_gap_eV": 0.2, "gap_type": "indirect", "valence_top_at": "zone-boundary point k = (0, 0, 0.5)", "conduction_bottom_at": "zone-boundary point k = (0.5, 0.5, −0.5)", "least_direct_gap_eV": 0.25, "least_direct_gap_at": "near k = (0.05, 0.3, −0.5)", "band_gap_with_spin_orbit_eV": null}, "ground_state": {"method": "r²SCAN", "program": "dft", "energy_above_hull_meV_per_atom": 80, "band_gap_eV": 0.0, "band_gap_with_spin_orbit_eV": 0.0, "magnetic_order": "ferrimagnetic"}, "notes_on_the_results": {"notes": ["Both edges belong to the majority spin.", "The remaining notes are on the crystal's structure and ground state.", "The ground state's Fermi level lies about 0.2 eV below a gap of about 2.1 eV, with 1 hole between them for every 11 atoms."]}, "run_times": {"this_property": ["HSE06 single point with band energies, 4 runs (11 atoms, 80 k-points, spin-polarised): from 3.7 min to 6.3 min (both of those: bands at 12 k-points) on 16 vCPUs, summing to 19 min.", "PBEsol+U single point, 2 runs (11 atoms, 16 k-points, spin-polarised): 5 s each on 4 vCPUs (AMD EPYC).", "PBEsol+U search for the lowest filling of the orbitals (11 atoms, 16 k-points, spin-polarised, light settings): 4 s on 4 vCPUs (AMD EPYC).", "Together these used 5.0 vCPU-hours."]}}